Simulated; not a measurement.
{"formula": "Pb2CeS4", "space_group": "Pbam", "property": "Bader charges", "method": {"name": "r²SCAN+rVV10, with Bader's analysis of the density", "program": "our DFT code", "known_error": "In our tests on over 100 crystals, our DFT code's and VASP's mean charges of an element differed by 0.01 e in the median, and by about 0.3 e at most, in perchlorates, where our DFT code's match a calculation with all the electrons."}, "notes": ["A Bader charge is not an oxidation state: in a salt it's usually smaller, and in an alloy it also counts how the atoms share the space.", "Our own script averages the atoms' charges, and gives any maximum of the density on a bond between two like atoms of a non-metal or metalloid to those atoms.", "The values leave out spin–orbit coupling.", "The remaining notes are on the crystal's structure and ground state.", "r²SCAN leaves the 4f electron of trivalent Ce at the Fermi level, which can make an insulator a metal. A partly filled 4f shell has several states in r²SCAN, and a calculation can end in one that is up to 0.1 eV per atom above the lowest.", "With spin–orbit coupling a gap in r²SCAN+rVV10 is usually too narrow, so it needn't be nearer the real one than the gap without."], "caution": "The crystal's structure or ground state is in some doubt; see the notes after the results.", "structure": {"cell": {"a": 7.269, "b": 12.318, "c": 4.148}, "sites": [["Pb", "4g", 0.1025, 0.3262, 0], ["Ce", "2b", 0, 0, 0.5], ["S", "4g", 0.2389, 0.0413, 0], ["S", "4h", 0.1316, 0.795, 0.5]], "relaxed_in": "r²SCAN+rVV10", "starting_structure": "a calculated one from the Alexandria database"}, "values": {"mean_charges_e": {"Pb": 1.11, "Ce": 1.97, "S": -1.05}, "mean_basin_volumes_Å3": {"Pb": 24.9, "Ce": 18.6, "S": 29.3}}, "ground_state": {"method": "r²SCAN+rVV10", "program": "our DFT code", "energy_above_hull_meV_per_atom": 50, "magnetic_order": "none"}, "notes_on_the_results": {"notes": ["The remaining notes are on the crystal's structure and ground state.", "Spin–orbit coupling narrows the gap in r²SCAN+rVV10 little, if at all. In our tests on such compounds of Pb, Bi or Po, that gap was typically 20 to 30% narrower than HSE06's, which may itself be too wide.", "Its Ce comes out tetravalent, with no moment, which is doubtful in a compound without N, O, F or Cl: in our tests Ce was trivalent in all 30 such compounds that had a gap and a measured structure, though most of their formulas ask for that. So the real crystal, if it exists, may have moments on Ce, and then a narrower gap or none, whatever the method's usual error."]}, "run_times": {"this_property": ["Our DFT code, r²SCAN+rVV10 single point with Bader charges (14 atoms, 135 k-points): 47 s on 16 vCPUs (Intel Xeon)."]}}